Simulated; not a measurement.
{"formula": "Hf2Co7", "space_group": "Fmmm", "property": "Bader charges", "method": {"name": "r²SCAN, with Bader's analysis of the density", "program": "our DFT code", "known_error": "In our tests on over 100 crystals, our DFT code's and VASP's mean charges of an element differed by 0.01 e in the median, and by about 0.3 e at most, in perchlorates, where our DFT code's match a calculation with all the electrons."}, "notes": ["Sites are numbered by element in the order of the structure's list, and are given only where an element's atoms differ by 0.05 e or more.", "A Bader charge is not an oxidation state: in a salt it's usually smaller, and in an alloy it also counts how the atoms share the space.", "Our own script averages the atoms' charges, and gives any maximum of the density on a bond between two like atoms of a non-metal or metalloid to those atoms.", "Electrons between the atoms, as in an electride, count as an atom's unless the density has a maximum there.", "The values leave out spin–orbit coupling.", "The remaining notes are on the crystal's structure and ground state.", "r²SCAN puts the magnetic metals Cr, Fe and Co too low in energy beside many of their compounds, so one that has been made can seem unstable, most of all where that element is among its competing phases.", "r²SCAN can give a metal moments that are too large, or that the real one lacks, and can choose the wrong order."], "values": {"mean_charges_e": {"Hf": 1.59, "Co": -0.45}, "charges_of_unlike_sites_e": {"Co1": -0.51, "Co2": -0.4, "Co3": -0.47}, "mean_basin_volumes_Å3": {"Hf": 12.9, "Co": 12.8}}, "structure": {"cell": {"a": 4.545, "b": 8.483, "c": 12.003}, "sites": [["Hf", "8i", 0, 0, 0.3632], ["Co", "4a", 0, 0, 0], ["Co", "8e", 0.25, 0.25, 0], ["Co", "16m", 0, 0.1667, 0.173]], "relaxed_in": "r²SCAN", "starting_structure": "a calculated one from the Materials Project"}, "ground_state": {"method": "r²SCAN", "program": "our DFT code", "energy_above_hull_meV_per_atom": 23, "magnetic_order": "ferromagnetic"}, "notes_on_the_results": {"notes": ["The remaining notes are on the crystal's structure and ground state.", "The crystal's relaxation began in space group C2/m with 9 atoms in the primitive cell, and ended within 0.03 Å of the higher symmetry of space group Fmmm."]}, "run_times": {"this_property": ["Our DFT code, r²SCAN single point with Bader charges (9 atoms, 756 k-points, spin-polarised): 83 s on 16 vCPUs (AMD EPYC)."]}}